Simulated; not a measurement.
{"material": "amorphous Sc₀.₇Si₀.₃O₁.₆₅ on InGaAs₂", "family": "amorphous insulators on silicon, germanium and other cubic channels", "design": {"channel": "InGaAs2", "host": "Sc", "guest": "Si", "share": 0.3, "nitrogen": 0}, "what": "one periodic stack of amorphous Sc₀.₇Si₀.₃O₁.₆₅ and InGaAs₂(001), with two interfaces", "formula": "Ga24In24Sc40As40O106Si17", "method": "A stack is periodic, with two abrupt interfaces on InGaAs₂(001), and has no native oxide, interlayer, hydrogen or fixed charge. Both of the channel's faces end in Ga and In. The insulator has just enough extra anions to take the electrons of the faces' cut bonds. The channel is an unstrained, ordered cell of eight atoms, and not a random alloy. The insulator was melted and quenched between the faces by the learned potential PET-MAD, with every mass set to 25 u, under restraints that keep the channel whole, its back bonds free of anions, the anions apart and the film unpolarised. Then r²SCAN relaxed it for up to about eight steps at one k-point, with the channel's inner planes held, and lined up the two sides by the potentials at their atoms. The insulator's edges are medians over 6 cells of the glass alone, which PET-MAD quenched and r²SCAN relaxed. They are from PBE0 with 1/ε∞ of exact exchange, in one snapshot of PET-MAD's zero-point and 300 K vibrations. The channel's edges are HSE06's at r²SCAN's lattice, with the valence edge raised as spin–orbit coupling raises r²SCAN's. The code is our DFT code, but for the channel's lattice and spin–orbit shift and the glass's ε∞, which are VASP's.", "check_against_measurements": {"summary": "This method failed its check, against internal photoemission from one group on 12 channels and photoemission from seven groups on silicon. Between channels, a change in the insulator's conduction edge over the channel's valence edge was 0.68 eV off (root mean square), where 0.5 was allowed and predicting no change gives 0.70. A change of insulator was 0.69 eV off for electrons, against 0.64, and 0.87 for holes, against 0.92. Without silica, both were about twice as far off as predicting no change. Against internal photoemission, the conduction edges of insulators other than silica lay 0.5 eV too low on silicon, on average, and 0.5 eV too high on germanium. Barriers for holes were 0.7 eV too high on average, and Al₂O₃'s and HfO₂'s on silicon 0.9 to 2.3 eV too high. Nine of the alloy channels weren't compared, SiGe among them. The channel's gap, which the barrier for electrons subtracts, is unchecked, as are the density, the permittivity and the bonds.", "properties": {}}, "caveats": ["The potential feels no long-range field, and it sets where the ions near the interface end up, and so the interface's dipole. Melting eight pairs again in r²SCAN moved their mean barriers by up to 0.7 eV, and the standard errors leave that out.", "A stack has a gap if r²SCAN gives it over 0.3 eV at its one k-point. The others are averaged in, and the mean is unsound if they are the majority.", "By our own rule, a cell is partly crystallised if its cations' strongest Bragg peak is over half a perfect crystal's. Glassy ones have 0.15 to 0.4 of it, and some lie between.", "The hybrid's gaps of these glasses can miss those of real films by about 2 eV either way. Silica's is 9.9 eV against a measured 8.9 (Afanas'ev and Stesmans, 2000)."], "this_stack": {"electron_barrier_ev": 3.217, "hole_barrier_ev": 3.102, "r2scan_gap_at_one_k_point_ev": 1.506}, "mean_of_all_stacks": {"electron_barrier_ev": 3.432, "hole_barrier_ev": 2.887, "percent_with_a_gap": 100.0}, "partly_crystallised": false, "strongest_bragg_peak_of_the_cations": 0.312, "mean_atom_of_the_channel_faces": {"bonds_to_insulator_anions": 2.125, "bonds_to_insulator_cations": 0.188, "bonds_along_the_face": 0.0, "share_with_under_four_bonds": 0.0}, "largest_force_left_ev_angstrom": 0.073, "quench_ps": 14.1, "structure_from_learned_potential": {"lattice_angstrom": [[11.782, 0.0, 0.0], [0.0, 11.782, 0.0], [0.0, 0.0, 36.017]], "sites_fractional": [["Ga", 0.0104, 0.046, 0.4183], ["In", 0.2428, 0.2304, 0.4039], ["Ga", 0.0029, 0.5195, 0.4071], ["In", 0.2694, 0.7659, 0.4063], ["Ga", 0.4914, 0.9739, 0.4024], ["In", 0.7953, 0.2974, 0.4172], ["Ga", 0.5008, 0.51, 0.3968], ["In", 0.7239, 0.7266, 0.4111], ["As", 0.1227, 0.3849, 0.3693], ["As", 0.3889, 0.119, 0.3654], ["As", 0.1101, 0.8871, 0.3749], ["As", 0.3829, 0.6367, 0.3599], ["As", 0.6295, 0.3708, 0.3698], ["As", 0.892, 0.1454, 0.3715], ["As", 0.6263, 0.8713, 0.3648], ["As", 0.8808, 0.6349, 0.3682], ["Ga", 0.0042, 0.258, 0.3276], ["In", 0.2447, 0.9949, 0.3274], ["Ga", 0.0043, 0.759, 0.329], ["In", 0.2508, 0.5015, 0.3251], ["Ga", 0.5071, 0.2509, 0.3276], ["In", 0.7603, 0.0118, 0.3286], ["Ga", 0.5058, 0.7556, 0.3238], ["In", 0.7517, 0.5005, 0.3269], ["As", 0.1151, 0.125, 0.2862], ["As", 0.385, 0.375, 0.2862], ["As", 0.1151, 0.625, 0.2862], ["As", 0.385, 0.875, 0.2862], ["As", 0.6151, 0.125, 0.2862], ["As", 0.885, 0.375, 0.2862], ["As", 0.6151, 0.625, 0.2862], ["As", 0.885, 0.875, 0.2862], ["Ga", 0.0, 0.0, 0.2453], ["In", 0.25, 0.25, 0.2453], ["Ga", 0.0, 0.5, 0.2453], ["In", 0.25, 0.75, 0.2453], ["Ga", 0.5, 0.0, 0.2453], ["In", 0.75, 0.25, 0.2453], ["Ga", 0.5, 0.5, 0.2453], ["In", 0.75, 0.75, 0.2453], ["As", 0.1151, 0.375, 0.2044], ["As", 0.385, 0.125, 0.2044], ["As", 0.1151, 0.875, 0.2044], ["As", 0.385, 0.625, 0.2044], ["As", 0.6151, 0.375, 0.2044], ["As", 0.885, 0.125, 0.2044], ["As", 0.6151, 0.875, 0.2044], ["As", 0.885, 0.625, 0.2044], ["Ga", 0.0, 0.25, 0.1636], ["In", 0.25, 0.0, 0.1636], ["Ga", 0.0, 0.75, 0.1636], ["In", 0.25, 0.5, 0.1636], ["Ga", 0.5, 0.25, 0.1636], ["In", 0.75, 0.0, 0.1636], ["Ga", 0.5, 0.75, 0.1636], ["In", 0.75, 0.5, 0.1636], ["As", 0.1151, 0.125, 0.1227], ["As", 0.385, 0.375, 0.1227], ["As", 0.1151, 0.625, 0.1227], ["As", 0.385, 0.875, 0.1227], ["As", 0.6151, 0.125, 0.1227], ["As", 0.885, 0.375, 0.1227], ["As", 0.6151, 0.625, 0.1227], ["As", 0.885, 0.875, 0.1227], ["Ga", 0.0007, 0.0031, 0.0791], ["In", 0.2476, 0.248, 0.0796], ["Ga", 0.9946, 0.5085, 0.0837], ["In", 0.244, 0.7558, 0.0814], ["Ga", 0.5016, 0.9989, 0.0814], ["In", 0.7461, 0.253, 0.082], ["Ga", 0.5017, 0.4975, 0.0822], ["In", 0.7489, 0.7546, 0.0802], ["As", 0.1062, 0.3876, 0.0442], ["As", 0.3879, 0.1171, 0.0388], ["As", 0.1304, 0.8905, 0.0374], ["As", 0.3797, 0.619, 0.0441], ["As", 0.6163, 0.3772, 0.0389], ["As", 0.8702, 0.1292, 0.0384], ["As", 0.6176, 0.8839, 0.0376], ["As", 0.8882, 0.6294, 0.0401], ["Ga", 0.9701, 0.2833, 0.0056], ["In", 0.3036, 0.971, 0.9902], ["Ga", 0.0199, 0.752, 0.0031], ["In", 0.2579, 0.4849, 0.0024], ["Ga", 0.4988, 0.2484, 0.9995], ["In", 0.7212, 0.036, 0.9918], ["Ga", 0.4986, 0.7396, 0.0065], ["In", 0.755, 0.5021, 0.999], ["O", 0.8099, 0.4369, 0.616], ["O", 0.8754, 0.8885, 0.5958], ["O", 0.1247, 0.1389, 0.4366], ["O", 0.6506, 0.226, 0.738], ["O", 0.2224, 0.5084, 0.9431], ["Sc", 0.6788, 0.8098, 0.8833], ["O", 0.7142, 0.2537, 0.8085], ["O", 0.4952, 0.8836, 0.773], ["O", 0.7382, 0.0177, 0.704], ["O", 0.8028, 0.3579, 0.8686], ["Si", 0.4238, 0.3419, 0.4595], ["O", 0.9932, 0.5723, 0.9291], ["O", 0.8382, 0.3534, 0.5348], ["Si", 0.9981, 0.6892, 0.4774], ["Sc", 0.9671, 0.7648, 0.6137], ["O", 0.2951, 0.1989, 0.8542], ["O", 0.9147, 0.9844, 0.4513], ["O", 0.002, 0.2514, 0.4996], ["O", 0.6044, 0.8464, 0.8349], ["Sc", 0.6758, 0.8918, 0.7886], ["O", 0.3746, 0.8957, 0.6461], ["Sc", 0.1271, 0.9118, 0.5325], ["O", 0.1816, 0.4746, 0.577], ["O", 0.5969, 0.1561, 0.9684], ["Sc", 0.5425, 0.1488, 0.8236], ["Sc", 0.2996, 0.102, 0.5557], ["O", 0.0903, 0.2046, 0.9868], ["O", 0.776, 0.7989, 0.5311], ["O", 0.4312, 0.5206, 0.5595], ["Si", 0.8899, 0.8836, 0.9334], ["Sc", 0.8681, 0.1046, 0.6972], ["Si", 0.4747, 0.1839, 0.6122], ["O", 0.765, 0.2068, 0.6643], ["Sc", 0.3087, 0.3875, 0.5641], ["O", 0.3352, 0.8399, 0.5751], ["O", 0.3087, 0.3995, 0.875], ["Si", 0.1268, 0.6119, 0.9375], ["O", 0.6029, 0.9275, 0.9108], ["O", 0.4015, 0.8712, 0.4303], ["O", 0.9242, 0.8147, 0.9699], ["O", 0.037, 0.8448, 0.7684], ["Si", 0.7283, 0.1755, 0.7702], ["O", 0.2602, 0.9064, 0.815], ["Si", 0.7479, 0.4534, 0.5287], ["Si", 0.9196, 0.4186, 0.8478], ["Sc", 0.4195, 0.9716, 0.4859], ["Sc", 0.6208, 0.1427, 0.4769], ["O", 0.896, 0.5535, 0.8544], ["Sc", 0.3683, 0.3987, 0.9304], ["O", 0.4046, 0.0712, 0.7911], ["O", 0.5451, 0.2849, 0.461], ["O", 0.2515, 0.643, 0.5243], ["Sc", 0.983, 0.1813, 0.8], ["O", 0.7736, 0.2255, 0.4685], ["Sc", 0.8818, 0.4461, 0.9232], ["O", 0.2, 0.0344, 0.658], ["O", 0.4464, 0.8193, 0.5043], ["O", 0.8694, 0.7182, 0.4652], ["O", 0.5001, 0.4998, 0.9305], ["O", 0.0685, 0.8678, 0.6474], ["O", 0.5818, 0.6997, 0.911], ["O", 0.992, 0.9297, 0.9079], ["O", 0.9737, 0.077, 0.6431], ["Sc", 0.36, 0.0244, 0.6793], ["O", 0.6658, 0.0603, 0.788], ["O", 0.7816, 0.5125, 0.4901], ["O", 0.9497, 0.355, 0.8103], ["Si", 0.9693, 0.8653, 0.8067], ["O", 0.9683, 0.596, 0.592], ["Si", 0.4239, 0.9884, 0.7546], ["Sc", 0.1331, 0.9636, 0.7492], ["Si", 0.8345, 0.5597, 0.5984], ["O", 0.8323, 0.8473, 0.8025], ["O", 0.3612, 0.8281, 0.8772], ["Sc", 0.1134, 0.6105, 0.5583], ["Sc", 0.9643, 0.4165, 0.4901], ["O", 0.2328, 0.2463, 0.9273], ["O", 0.3782, 0.2702, 0.5984], ["O", 0.1393, 0.6975, 0.9014], ["Sc", 0.0055, 0.0621, 0.8746], ["O", 0.0169, 0.5869, 0.5087], ["Sc", 0.1923, 0.8422, 0.8635], ["Sc", 0.7653, 0.2726, 0.6151], ["O", 0.4172, 0.0142, 0.9367], ["O", 0.0453, 0.8077, 0.4948], ["O", 0.8252, 0.1535, 0.5769], ["Si", 0.7638, 0.2332, 0.8512], ["Sc", 0.2203, 0.5639, 0.4773], ["Sc", 0.1641, 0.2424, 0.4864], ["O", 0.0396, 0.18, 0.9145], ["O", 0.0737, 0.6296, 0.4426], ["O", 0.1862, 0.0088, 0.8738], ["O", 0.4421, 0.0653, 0.5893], ["O", 0.4451, 0.248, 0.9032], ["O", 0.6042, 0.2159, 0.5978], ["Sc", 0.8604, 0.1837, 0.5167], ["O", 0.5421, 0.6122, 0.5045], ["Sc", 0.1477, 0.2976, 0.8793], ["Si", 0.1327, 0.1665, 0.9474], ["O", 0.2484, 0.2463, 0.5353], ["Sc", 0.2197, 0.8897, 0.6138], ["O", 0.8371, 0.7842, 0.903], ["O", 0.4801, 0.301, 0.83], ["Sc", 0.6375, 0.0767, 0.56], ["Si", 0.3917, 0.2952, 0.863], ["Sc", 0.4778, 0.8904, 0.602], ["Sc", 0.4112, 0.71, 0.5462], ["Sc", 0.9677, 0.6847, 0.8805], ["O", 0.7622, 0.5603, 0.5583], ["Sc", 0.945, 0.0359, 0.5877], ["O", 0.8717, 0.151, 0.8481], ["O", 0.3268, 0.657, 0.4482], ["O", 0.0926, 0.1891, 0.8417], ["O", 0.8598, 0.1576, 0.7569], ["O", 0.3193, 0.2507, 0.4574], ["Sc", 0.4878, 0.7232, 0.4589], ["Si", 0.0681, 0.999, 0.664], ["Sc", 0.4303, 0.9055, 0.8307], ["O", 0.4071, 0.4217, 0.4983], ["Si", 0.5986, 0.5894, 0.9386], ["O", 0.4639, 0.0479, 0.8621], ["Sc", 0.7253, 0.679, 0.4974], ["O", 0.5385, 0.0356, 0.446], ["Si", 0.5047, 0.4914, 0.5231], ["O", 0.1407, 0.4107, 0.478], ["O", 0.1297, 0.1121, 0.7737], ["O", 0.9982, 0.9951, 0.8205], ["Sc", 0.3115, 0.093, 0.9028], ["O", 0.5103, 0.0843, 0.5187], ["O", 0.8853, 0.3762, 0.9732], ["O", 0.3989, 0.8173, 0.9747], ["O", 0.9765, 0.0063, 0.5315], ["O", 0.3835, 0.3486, 0.9833], ["O", 0.0273, 0.0093, 0.7067], ["O", 0.7972, 0.6814, 0.6176], ["O", 0.3029, 0.9608, 0.7324], ["O", 0.199, 0.0452, 0.9489], ["O", 0.4757, 0.1489, 0.6559], ["O", 0.921, 0.4169, 0.4354], ["O", 0.4895, 0.043, 0.7191], ["Sc", 0.7164, 0.7989, 0.5824], ["O", 0.1622, 0.0153, 0.5793], ["O", 0.7402, 0.0532, 0.5141], ["O", 0.6412, 0.9489, 0.5934], ["Sc", 0.6213, 0.1328, 0.694], ["O", 0.8003, 0.9834, 0.9436], ["O", 0.0093, 0.395, 0.8824], ["Sc", 0.8683, 0.9149, 0.4971], ["O", 0.1061, 0.7836, 0.5785], ["O", 0.1306, 0.6682, 0.9787], ["Sc", 0.5627, 0.0973, 0.9139], ["O", 0.5476, 0.7504, 0.5797], ["O", 0.7283, 0.5284, 0.9388], ["O", 0.0289, 0.7852, 0.8398], ["O", 0.6546, 0.7843, 0.4609], ["Sc", 0.2222, 0.0805, 0.8199], ["O", 0.4, 0.4267, 0.4251], ["O", 0.6154, 0.4117, 0.5307], ["O", 0.6584, 0.1723, 0.8719], ["O", 0.5816, 0.6164, 0.4226], ["O", 0.2625, 0.0047, 0.5105], ["Sc", 0.4562, 0.8478, 0.9227], ["O", 0.5972, 0.6405, 0.9814]]}, "structure_after_r2scan": {"lattice_angstrom": [[11.782, 0.0, 0.0], [0.0, 11.782, 0.0], [0.0, 0.0, 36.017]], "sites_fractional": [["Ga", 0.0033, 0.0327, 0.4202], ["In", 0.2336, 0.2213, 0.4045], ["Ga", 0.9959, 0.5047, 0.4082], ["In", 0.2624, 0.7525, 0.4094], ["Ga", 0.4787, 0.9639, 0.4053], ["In", 0.7825, 0.2871, 0.418], ["Ga", 0.4894, 0.5012, 0.3966], ["In", 0.7058, 0.7154, 0.4095], ["As", 0.1165, 0.3768, 0.3694], ["As", 0.3848, 0.1136, 0.3667], ["As", 0.1057, 0.8769, 0.3764], ["As", 0.3763, 0.6326, 0.3602], ["As", 0.6238, 0.3659, 0.3698], ["As", 0.8869, 0.1377, 0.3728], ["As", 0.6165, 0.8683, 0.3657], ["As", 0.8759, 0.6293, 0.3705], ["Ga", 0.9988, 0.2516, 0.3281], ["In", 0.2406, 0.9897, 0.3285], ["Ga", 0.0003, 0.7537, 0.3298], ["In", 0.2456, 0.4958, 0.3255], ["Ga", 0.5025, 0.2466, 0.3278], ["In", 0.7561, 0.007, 0.3295], ["Ga", 0.5007, 0.7514, 0.3241], ["In", 0.7489, 0.4971, 0.3276], ["As", 0.1151, 0.125, 0.2862], ["As", 0.385, 0.375, 0.2862], ["As", 0.1151, 0.625, 0.2862], ["As", 0.385, 0.875, 0.2862], ["As", 0.6151, 0.125, 0.2862], ["As", 0.885, 0.375, 0.2862], ["As", 0.6151, 0.625, 0.2862], ["As", 0.885, 0.875, 0.2862], ["Ga", 0.0, 0.0, 0.2453], ["In", 0.25, 0.25, 0.2453], ["Ga", 0.0, 0.5, 0.2453], ["In", 0.25, 0.75, 0.2453], ["Ga", 0.5, 0.0, 0.2453], ["In", 0.75, 0.25, 0.2453], ["Ga", 0.5, 0.5, 0.2453], ["In", 0.75, 0.75, 0.2453], ["As", 0.1151, 0.375, 0.2044], ["As", 0.385, 0.125, 0.2044], ["As", 0.1151, 0.875, 0.2044], ["As", 0.385, 0.625, 0.2044], ["As", 0.6151, 0.375, 0.2044], ["As", 0.885, 0.125, 0.2044], ["As", 0.6151, 0.875, 0.2044], ["As", 0.885, 0.625, 0.2044], ["Ga", 0.0, 0.25, 0.1636], ["In", 0.25, 0.0, 0.1636], ["Ga", 0.0, 0.75, 0.1636], ["In", 0.25, 0.5, 0.1636], ["Ga", 0.5, 0.25, 0.1636], ["In", 0.75, 0.0, 0.1636], ["Ga", 0.5, 0.75, 0.1636], ["In", 0.75, 0.5, 0.1636], ["As", 0.1151, 0.125, 0.1227], ["As", 0.385, 0.375, 0.1227], ["As", 0.1151, 0.625, 0.1227], ["As", 0.385, 0.875, 0.1227], ["As", 0.6151, 0.125, 0.1227], ["As", 0.885, 0.375, 0.1227], ["As", 0.6151, 0.625, 0.1227], ["As", 0.885, 0.875, 0.1227], ["Ga", 0.0019, 0.0011, 0.0793], ["In", 0.2484, 0.2469, 0.08], ["Ga", 0.9944, 0.5085, 0.0843], ["In", 0.2457, 0.7539, 0.0816], ["Ga", 0.503, 0.9987, 0.0809], ["In", 0.7474, 0.2502, 0.0817], ["Ga", 0.5019, 0.4969, 0.0824], ["In", 0.7487, 0.7549, 0.0802], ["As", 0.107, 0.3868, 0.0455], ["As", 0.3874, 0.117, 0.0391], ["As", 0.1332, 0.8897, 0.0378], ["As", 0.3799, 0.6164, 0.0441], ["As", 0.6163, 0.3764, 0.0394], ["As", 0.8708, 0.1228, 0.0384], ["As", 0.6202, 0.8839, 0.0366], ["As", 0.8869, 0.6273, 0.0408], ["Ga", 0.9694, 0.2809, 0.008], ["In", 0.3057, 0.9692, 0.9905], ["Ga", 0.0214, 0.7478, 0.0056], ["In", 0.2593, 0.479, 0.0032], ["Ga", 0.4998, 0.2476, 0.0002], ["In", 0.727, 0.0315, 0.9889], ["Ga", 0.5008, 0.7369, 0.007], ["In", 0.7514, 0.5038, 0.9998], ["O", 0.7917, 0.406, 0.6155], ["O", 0.8579, 0.8588, 0.5996], ["O", 0.1205, 0.1241, 0.4372], ["O", 0.6285, 0.1978, 0.7402], ["O", 0.2174, 0.4999, 0.9443], ["Sc", 0.6827, 0.8173, 0.8834], ["O", 0.7021, 0.2377, 0.8087], ["O", 0.47, 0.8643, 0.7778], ["O", 0.7168, 0.9884, 0.7079], ["O", 0.7846, 0.3474, 0.8695], ["Si", 0.417, 0.3264, 0.4571], ["O", 0.9867, 0.5554, 0.9322], ["O", 0.831, 0.3326, 0.5336], ["Si", 0.0057, 0.6686, 0.481], ["Sc", 0.9493, 0.7323, 0.6158], ["O", 0.2803, 0.1958, 0.855], ["O", 0.9121, 0.9724, 0.455], ["O", 0.9966, 0.228, 0.4999], ["O", 0.5723, 0.8388, 0.841], ["Sc", 0.6465, 0.8716, 0.7949], ["O", 0.3556, 0.8658, 0.6485], ["Sc", 0.1218, 0.8843, 0.5352], ["O", 0.1772, 0.4576, 0.5854], ["O", 0.5983, 0.1545, 0.9687], ["Sc", 0.522, 0.1334, 0.8247], ["Sc", 0.2688, 0.0903, 0.5631], ["O", 0.0931, 0.206, 0.9897], ["O", 0.7517, 0.7831, 0.5344], ["O", 0.4281, 0.4883, 0.5602], ["Si", 0.8986, 0.874, 0.9343], ["Sc", 0.8493, 0.0716, 0.6995], ["Si", 0.4566, 0.1498, 0.6138], ["O", 0.7453, 0.1739, 0.6666], ["Sc", 0.2985, 0.3689, 0.5691], ["O", 0.3137, 0.8095, 0.5767], ["O", 0.2991, 0.3963, 0.875], ["Si", 0.1188, 0.6003, 0.9401], ["O", 0.6038, 0.9313, 0.913], ["O", 0.3929, 0.8573, 0.4329], ["O", 0.9255, 0.8128, 0.9728], ["O", 0.9848, 0.8352, 0.7748], ["Si", 0.71, 0.1523, 0.7721], ["O", 0.2282, 0.8963, 0.8191], ["Si", 0.7398, 0.4311, 0.5266], ["Si", 0.902, 0.4062, 0.8488], ["Sc", 0.4101, 0.9601, 0.4913], ["Sc", 0.6112, 0.1296, 0.4784], ["O", 0.8807, 0.541, 0.8555], ["Sc", 0.3657, 0.3985, 0.9298], ["O", 0.3816, 0.0542, 0.7934], ["O", 0.5389, 0.2704, 0.4582], ["O", 0.2497, 0.6026, 0.5278], ["Sc", 0.9613, 0.1655, 0.8032], ["O", 0.7653, 0.2097, 0.469], ["Sc", 0.8732, 0.4302, 0.9254], ["O", 0.1796, 0.0019, 0.6611], ["O", 0.4363, 0.8042, 0.5077], ["O", 0.8783, 0.7161, 0.4751], ["O", 0.4959, 0.5038, 0.9296], ["O", 0.0496, 0.8337, 0.6508], ["O", 0.5867, 0.7033, 0.9122], ["O", 0.0066, 0.9101, 0.9087], ["O", 0.9534, 0.0413, 0.6467], ["Sc", 0.3385, 0.9933, 0.682], ["O", 0.6468, 0.0402, 0.7922], ["O", 0.7754, 0.4947, 0.4889], ["O", 0.9309, 0.3405, 0.8115], ["Si", 0.9374, 0.8532, 0.8163], ["O", 0.9536, 0.5645, 0.5925], ["Si", 0.3988, 0.9664, 0.7579], ["Sc", 0.1053, 0.9356, 0.7566], ["Si", 0.8194, 0.5293, 0.5983], ["O", 0.7981, 0.8347, 0.8211], ["O", 0.3366, 0.8297, 0.8833], ["Sc", 0.1056, 0.5841, 0.5614], ["Sc", 0.9615, 0.3954, 0.4896], ["O", 0.2256, 0.243, 0.928], ["O", 0.3601, 0.2394, 0.6015], ["O", 0.1264, 0.6856, 0.9042], ["Sc", 0.9913, 0.0598, 0.8801], ["O", 0.013, 0.5613, 0.5111], ["Sc", 0.1616, 0.8423, 0.8715], ["Sc", 0.7472, 0.2408, 0.6172], ["O", 0.4121, 0.0127, 0.939], ["O", 0.0845, 0.771, 0.4957], ["O", 0.8108, 0.1256, 0.5782], ["Si", 0.7462, 0.223, 0.8521], ["Sc", 0.2239, 0.5366, 0.4789], ["Sc", 0.1604, 0.2211, 0.4878], ["O", 0.0292, 0.1777, 0.9191], ["O", 0.0674, 0.6048, 0.4444], ["O", 0.1732, 0.0128, 0.8767], ["O", 0.413, 0.0352, 0.5912], ["O", 0.4357, 0.2461, 0.9029], ["O", 0.5864, 0.1817, 0.5999], ["Sc", 0.8526, 0.1656, 0.5159], ["O", 0.5331, 0.5958, 0.5067], ["Sc", 0.1375, 0.2914, 0.8803], ["Si", 0.1293, 0.1647, 0.9499], ["O", 0.2312, 0.2352, 0.5389], ["Sc", 0.2005, 0.8583, 0.6168], ["O", 0.8365, 0.7763, 0.9066], ["O", 0.4658, 0.2888, 0.8292], ["Sc", 0.6364, 0.0501, 0.561], ["Si", 0.3791, 0.2906, 0.8627], ["Sc", 0.4569, 0.8641, 0.6036], ["Sc", 0.4004, 0.6844, 0.5477], ["Sc", 0.9554, 0.6653, 0.8838], ["O", 0.7503, 0.5346, 0.5576], ["Sc", 0.9321, 0.0032, 0.5895], ["O", 0.8549, 0.1419, 0.8522], ["O", 0.3223, 0.6414, 0.4508], ["O", 0.0744, 0.1801, 0.8442], ["O", 0.8409, 0.1322, 0.759], ["O", 0.3142, 0.2337, 0.458], ["Sc", 0.4807, 0.7114, 0.4617], ["Si", 0.0485, 0.9643, 0.6678], ["Sc", 0.4011, 0.8926, 0.8349], ["O", 0.4004, 0.4112, 0.4945], ["Si", 0.5981, 0.5894, 0.9385], ["O", 0.443, 0.0385, 0.8645], ["Sc", 0.7242, 0.6611, 0.4987], ["O", 0.5248, 0.0214, 0.4496], ["Si", 0.497, 0.4702, 0.5222], ["O", 0.1347, 0.3879, 0.4782], ["O", 0.102, 0.0892, 0.7774], ["O", 0.9749, 0.981, 0.8288], ["Sc", 0.3034, 0.0878, 0.9037], ["O", 0.5114, 0.0689, 0.5215], ["O", 0.8779, 0.3683, 0.9759], ["O", 0.4023, 0.8149, 0.9752], ["O", 0.9645, 0.963, 0.5344], ["O", 0.385, 0.3473, 0.9827], ["O", 0.009, 0.9759, 0.7106], ["O", 0.7812, 0.6488, 0.6186], ["O", 0.2773, 0.9368, 0.7369], ["O", 0.1941, 0.0428, 0.951], ["O", 0.458, 0.1135, 0.6575], ["O", 0.9151, 0.3988, 0.4354], ["O", 0.466, 0.0162, 0.7221], ["Sc", 0.698, 0.7728, 0.5857], ["O", 0.1381, 0.9886, 0.5841], ["O", 0.7354, 0.0323, 0.5134], ["O", 0.6205, 0.9239, 0.5949], ["Sc", 0.6013, 0.1027, 0.6962], ["O", 0.8179, 0.9844, 0.941], ["O", 0.9936, 0.3822, 0.8829], ["Sc", 0.8458, 0.897, 0.4978], ["O", 0.0903, 0.7535, 0.5816], ["O", 0.1259, 0.657, 0.9811], ["Sc", 0.5524, 0.0964, 0.9161], ["O", 0.5289, 0.7231, 0.5835], ["O", 0.7249, 0.5224, 0.939], ["O", 0.0112, 0.7697, 0.8445], ["O", 0.6548, 0.768, 0.4623], ["Sc", 0.2039, 0.072, 0.8223], ["O", 0.3881, 0.408, 0.4221], ["O", 0.6077, 0.388, 0.527], ["O", 0.6393, 0.1632, 0.8718], ["O", 0.5691, 0.605, 0.4242], ["O", 0.2531, 0.9946, 0.5167], ["Sc", 0.4551, 0.8459, 0.9231], ["O", 0.5982, 0.6354, 0.982]]}, "definitions": "The barrier for holes is the channel's valence edge less the insulator's, and that for electrons is the insulator's conduction edge less the channel's. By our own rule, the glass's valence edge passes over one filled level for every 20 anions, which in oxides usually puts it 0.2 to 0.7 eV under the highest, and with nitrogen can put it further. Its conduction edge passes over up to as many empty levels that are spread over fewer than ten atoms.", "run_times": ["r²SCAN and HSE06 on the channel's crystal in our DFT code (8 atoms): 279 s on 16 vCPUs (AMD EPYC).", "melt, quench and vibrations of the glass with PET-MAD, 6 runs (106 atoms): 912 to 1,011 s each on 4 vCPUs (Intel Xeon).", "r²SCAN relaxation of the glass in our DFT code, 6 runs (106 atoms): 208 to 504 s each on 16 vCPUs (AMD EPYC, Intel Xeon).", "levels of the glass in our DFT code, once with HSE06 and twice with dielectric-dependent PBE0, 6 runs (106 atoms): 251 to 939 s each on 16 vCPUs (AMD EPYC, Intel Xeon).", "melt and quench of the insulator on the channel with PET-MAD, 10 runs (251 atoms): 614 to 1,369 s each on 16 vCPUs (AMD EPYC, Intel Xeon).", "r²SCAN relaxation of the stack in our DFT code, 10 runs (251 atoms): 253 to 1,105 s each on 16 vCPUs (AMD EPYC, Intel Xeon)."]}